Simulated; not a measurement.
{"material": "amorphous Ti₀.₇Zn₀.₃O₁.₂₄N₀.₃₁ on GaN", "family": "amorphous insulators on GaN and silicon carbide", "design": {"channel": "GaN", "host": "Ti", "guest": "Zn", "share": 0.3, "nitrogen": 0.2}, "what": "one cell of amorphous Ti₀.₇Zn₀.₃O₁.₂₄N₀.₃₁", "formula": "Ti31Zn13N14O54", "method": "Quenched from the melt with the learned potential PET-MAD, which also gave the vibrations, and relaxed with its cell in r²SCAN (our DFT code). The gap with vibrations is from one snapshot, so its difference from the gap at rest is noisy. A gap is at Γ. It passes over one filled level for every 20 anions, and up to as many empty ones that are spread over fewer than ten atoms. The optical permittivity is from r²SCAN in VASP.", "check_against_measurements": {"summary": "Barriers for holes were compared with 18 photoemission values from three groups, mostly of simple oxides on GaN. A change of insulator within one group's values was 0.63 eV off, against 1.03 eV for predicting no change, but among the metal oxides alone it was hardly better than predicting no change. Barriers for electrons failed the same check (1.6 eV off, no better than no change), and oxynitrides, the interface's own dipole and the other properties are unchecked.", "properties": {"barrier for holes": {"bar": "missed, with an error in a change of 0.63 eV, where 0.5 was allowed and predicting no change gives 1.03", "least_change_taken_as_resolved": "0.65 eV"}}, "failed": {"barrier for electrons": "an error in a change of 1.63 eV, against a bar of 0.50 and 1.60 for predicting no change"}}, "known_limit": "Against 12 measured cases on GaN and SiC, ten of this method's conduction edges were within about 0.8 eV, as often high as low. MgO's was about 3 eV too low, and that of an oxide of Al and Ti 1.5 eV too high. So a change in the barrier for electrons between insulators was no better than predicting none.", "caveats": ["By our own rule, a cell is partly crystallised if its cations' strongest Bragg peak is over half a perfect crystal's. Glassy ones have 0.15 to 0.4 of it, and some lie between.", "The hybrid's gaps of these glasses can miss those of real films by about 2 eV either way. Silica's is 9.9 eV against a measured 8.9 (Afanas'ev and Stesmans, 2000), and MgO's barriers on GaN are 2.3 eV for holes and 0.1 for electrons, against a measured 1.2 and 2.8 (Supardan and colleagues, 2019)."], "quench_ps": 14.1, "partly_crystallised": false, "gap_ev": {"r2scan": 2.37, "hse06": 3.357, "dielectric_dependent_pbe0": 3.618, "dielectric_dependent_pbe0_with_vibrations": 3.742}, "cations": {"Ti": {"anions_around": 5.323, "median_bond_angstrom": 1.956}, "Zn": {"anions_around": 4.0, "median_bond_angstrom": 1.973}}, "largest_force_left_ev_angstrom": 0.036, "structure_from_learned_potential": {"lattice_angstrom": [[11.287, 0.0, 0.0], [0.0, 11.287, 0.0], [0.0, 0.0, 11.287]], "sites_fractional": [["O", 0.6406, 0.8191, 0.937], ["O", 0.0756, 0.717, 0.0967], ["O", 0.2014, 0.386, 0.3446], ["Ti", 0.0714, 0.6646, 0.2463], ["O", 0.4096, 0.1551, 0.4269], ["Zn", 0.34, 0.8927, 0.6174], ["Ti", 0.3141, 0.7471, 0.35], ["O", 0.7779, 0.925, 0.2226], ["Zn", 0.0906, 0.2088, 0.647], ["Zn", 0.2449, 0.2142, 0.4207], ["O", 0.4367, 0.3264, 0.2776], ["O", 0.5495, 0.2712, 0.0732], ["N", 0.0429, 0.0564, 0.1236], ["N", 0.421, 0.8248, 0.4578], ["O", 0.5858, 0.6482, 0.5497], ["Zn", 0.9517, 0.1447, 0.4132], ["Ti", 0.5732, 0.5447, 0.4283], ["Zn", 0.8332, 0.5732, 0.2379], ["O", 0.717, 0.1791, 0.6672], ["Ti", 0.41, 0.9877, 0.3785], ["O", 0.6743, 0.2704, 0.8662], ["Ti", 0.3826, 0.5539, 0.7823], ["Ti", 0.5854, 0.6699, 0.2044], ["Ti", 0.6849, 0.354, 0.0263], ["O", 0.5116, 0.2624, 0.5996], ["N", 0.8804, 0.8177, 0.9799], ["O", 0.5065, 0.5968, 0.0773], ["O", 0.1066, 0.7762, 0.8602], ["Ti", 0.6984, 0.0486, 0.313], ["O", 0.35, 0.7845, 0.0509], ["N", 0.495, 0.9558, 0.6421], ["O", 0.1538, 0.7598, 0.4071], ["Ti", 0.0533, 0.3551, 0.2664], ["O", 0.7266, 0.8157, 0.4448], ["N", 0.5683, 0.8245, 0.1708], ["O", 0.0347, 0.9472, 0.3437], ["Zn", 0.577, 0.0979, 0.5965], ["O", 0.5833, 0.9884, 0.4335], ["Ti", 0.5805, 0.841, 0.5276], ["N", 0.0538, 0.2957, 0.1145], ["O", 0.53, 0.6416, 0.8004], ["Ti", 0.9044, 0.1765, 0.0899], ["N", 0.2803, 0.146, 0.1884], ["O", 0.2482, 0.6388, 0.2287], ["O", 0.3203, 0.6536, 0.6786], ["Ti", 0.3516, 0.0592, 0.8864], ["Ti", 0.5451, 0.8896, 0.7896], ["Ti", 0.6638, 0.6231, 0.6996], ["Ti", 0.196, 0.6657, 0.5643], ["N", 0.0253, 0.0754, 0.5733], ["O", 0.2046, 0.0897, 0.9147], ["O", 0.5074, 0.0482, 0.237], ["Ti", 0.0054, 0.704, 0.9512], ["O", 0.389, 0.1893, 0.7951], ["Ti", 0.7355, 0.8321, 0.0796], ["Ti", 0.1065, 0.9304, 0.4934], ["O", 0.91, 0.3196, 0.3606], ["N", 0.9998, 0.5163, 0.2228], ["O", 0.4377, 0.441, 0.4571], ["Zn", 0.9586, 0.9611, 0.0145], ["O", 0.374, 0.8993, 0.8298], ["O", 0.7911, 0.1706, 0.2147], ["O", 0.0965, 0.1821, 0.3351], ["O", 0.2781, 0.5908, 0.4502], ["Ti", 0.4272, 0.906, 0.1297], ["Ti", 0.1511, 0.0417, 0.2474], ["O", 0.6563, 0.4013, 0.4316], ["O", 0.028, 0.3348, 0.7322], ["O", 0.6009, 0.0288, 0.8463], ["N", 0.7217, 0.4636, 0.6963], ["O", 0.9393, 0.8653, 0.5353], ["Zn", 0.8332, 0.5013, 0.832], ["O", 0.2466, 0.2545, 0.5907], ["Ti", 0.3426, 0.6039, 0.0815], ["O", 0.6509, 0.8094, 0.6858], ["Zn", 0.6171, 0.6445, 0.9518], ["O", 0.7269, 0.4139, 0.1935], ["O", 0.4604, 0.6152, 0.3109], ["Zn", 0.266, 0.7841, 0.8994], ["O", 0.4811, 0.4201, 0.7454], ["O", 0.0877, 0.5694, 0.633], ["O", 0.2432, 0.0092, 0.4466], ["Zn", 0.9925, 0.4363, 0.0384], ["Ti", 0.6363, 0.3296, 0.7164], ["O", 0.3061, 0.5973, 0.9215], ["N", 0.8141, 0.0405, 0.4313], ["Ti", 0.3635, 0.303, 0.6921], ["N", 0.9952, 0.5324, 0.8964], ["Ti", 0.8783, 0.0063, 0.5908], ["O", 0.7981, 0.6696, 0.7778], ["O", 0.3239, 0.4596, 0.1425], ["O", 0.6857, 0.6073, 0.3283], ["O", 0.6952, 0.494, 0.9524], ["O", 0.8246, 0.9852, 0.7451], ["Ti", 0.8626, 0.8612, 0.3765], ["Ti", 0.7397, 0.1114, 0.834], ["Ti", 0.094, 0.4698, 0.7636], ["Ti", 0.3326, 0.471, 0.3124], ["O", 0.7407, 0.6762, 0.1205], ["Ti", 0.7533, 0.3166, 0.3133], ["O", 0.2592, 0.4266, 0.7631], ["Zn", 0.1667, 0.1769, 0.057], ["O", 0.424, 0.0463, 0.0295], ["O", 0.6368, 0.2026, 0.3623], ["O", 0.1846, 0.8348, 0.6133], ["Zn", 0.806, 0.8337, 0.8215], ["Ti", 0.5071, 0.2895, 0.4246], ["O", 0.9267, 0.7297, 0.3046], ["N", 0.8374, 0.088, 0.9668], ["Ti", 0.4397, 0.1855, 0.1676], ["N", 0.3171, 0.8976, 0.259], ["O", 0.8457, 0.3206, 0.021]]}, "structure_after_r2scan": {"lattice_angstrom": [[10.838, 0.193, 0.13], [0.193, 11.37, 0.032], [0.13, 0.032, 11.622]], "sites_fractional": [["O", 0.6462, 0.8138, 0.9321], ["O", 0.115, 0.6726, 0.071], ["O", 0.1838, 0.4031, 0.3519], ["Ti", 0.0634, 0.6518, 0.2244], ["O", 0.405, 0.1684, 0.3987], ["Zn", 0.3422, 0.9083, 0.6154], ["Ti", 0.3068, 0.7569, 0.3663], ["O", 0.7743, 0.9254, 0.2185], ["Zn", 0.0772, 0.2192, 0.6516], ["Zn", 0.2338, 0.202, 0.4454], ["O", 0.4273, 0.3518, 0.2805], ["O", 0.5471, 0.2582, 0.0823], ["N", 0.0493, 0.0461, 0.1239], ["N", 0.4265, 0.8269, 0.4602], ["O", 0.6001, 0.6421, 0.5483], ["Zn", 0.9532, 0.1433, 0.4064], ["Ti", 0.5728, 0.5493, 0.4278], ["Zn", 0.8178, 0.5537, 0.2176], ["O", 0.7344, 0.1607, 0.6581], ["Ti", 0.4101, 0.9904, 0.3836], ["O", 0.6786, 0.2614, 0.8562], ["Ti", 0.3856, 0.5538, 0.783], ["Ti", 0.5713, 0.6686, 0.2023], ["Ti", 0.6795, 0.3416, 0.018], ["O", 0.5159, 0.2598, 0.5895], ["N", 0.8889, 0.8063, 0.9896], ["O", 0.4863, 0.6058, 0.0828], ["O", 0.1109, 0.7633, 0.85], ["Ti", 0.6931, 0.048, 0.3024], ["O", 0.3281, 0.7987, 0.0611], ["N", 0.5051, 0.9557, 0.6451], ["O", 0.1574, 0.7856, 0.4434], ["Ti", 0.054, 0.3499, 0.2594], ["O", 0.7342, 0.8163, 0.4367], ["N", 0.5605, 0.8226, 0.1632], ["O", 0.0467, 0.9643, 0.359], ["Zn", 0.5777, 0.0961, 0.5904], ["O", 0.5817, 0.9948, 0.4383], ["Ti", 0.5885, 0.8408, 0.5268], ["N", 0.0584, 0.2851, 0.1135], ["O", 0.5394, 0.6351, 0.7987], ["Ti", 0.9093, 0.168, 0.0823], ["N", 0.2937, 0.1364, 0.18], ["O", 0.2354, 0.6526, 0.2515], ["O", 0.3259, 0.6538, 0.6806], ["Ti", 0.3735, 0.0548, 0.8841], ["Ti", 0.5566, 0.8815, 0.7861], ["Ti", 0.6769, 0.6199, 0.6979], ["Ti", 0.1926, 0.679, 0.5803], ["N", 0.0122, 0.093, 0.5751], ["O", 0.2184, 0.0866, 0.913], ["O", 0.5115, 0.0356, 0.2409], ["Ti", 0.0146, 0.6904, 0.9445], ["O", 0.4015, 0.192, 0.7948], ["Ti", 0.7278, 0.8263, 0.0801], ["Ti", 0.1041, 0.9392, 0.5153], ["O", 0.9057, 0.3149, 0.347], ["N", 0.9881, 0.5095, 0.2094], ["O", 0.4314, 0.4508, 0.4632], ["Zn", 0.9636, 0.948, 0.0247], ["O", 0.3846, 0.8931, 0.8301], ["O", 0.7937, 0.1663, 0.2039], ["O", 0.1083, 0.1857, 0.3333], ["O", 0.2657, 0.6012, 0.4603], ["Ti", 0.4141, 0.9148, 0.1348], ["Ti", 0.1571, 0.0403, 0.2456], ["O", 0.6547, 0.3969, 0.4197], ["O", 0.0148, 0.3458, 0.733], ["O", 0.5992, 0.0247, 0.8432], ["N", 0.7328, 0.4548, 0.6964], ["O", 0.9343, 0.8835, 0.537], ["Zn", 0.8307, 0.4883, 0.8389], ["O", 0.2437, 0.2587, 0.5997], ["Ti", 0.3093, 0.6167, 0.0817], ["O", 0.6613, 0.7993, 0.6778], ["Zn", 0.606, 0.641, 0.9561], ["O", 0.7179, 0.4088, 0.1786], ["O", 0.4531, 0.6244, 0.3208], ["Zn", 0.27, 0.7908, 0.9018], ["O", 0.4883, 0.4161, 0.738], ["O", 0.0786, 0.5844, 0.6441], ["O", 0.2573, 0.0197, 0.4816], ["Zn", 0.9978, 0.4243, 0.0349], ["Ti", 0.6452, 0.3249, 0.7105], ["O", 0.3125, 0.605, 0.919], ["N", 0.8075, 0.0458, 0.4238], ["Ti", 0.3664, 0.3029, 0.6958], ["N", 0.996, 0.5229, 0.8996], ["Ti", 0.8591, 0.0299, 0.5932], ["O", 0.8066, 0.6622, 0.7843], ["O", 0.294, 0.4792, 0.1497], ["O", 0.6833, 0.6046, 0.3198], ["O", 0.6812, 0.4833, 0.9509], ["O", 0.8311, 0.9726, 0.7473], ["Ti", 0.8747, 0.8738, 0.378], ["Ti", 0.7459, 0.0988, 0.8346], ["Ti", 0.0902, 0.4745, 0.7619], ["Ti", 0.3161, 0.4871, 0.3219], ["O", 0.7315, 0.669, 0.1137], ["Ti", 0.7464, 0.3119, 0.2952], ["O", 0.2602, 0.4284, 0.7683], ["Zn", 0.179, 0.1674, 0.0531], ["O", 0.4395, 0.0257, 0.0209], ["O", 0.6174, 0.2083, 0.3291], ["O", 0.1817, 0.8506, 0.6357], ["Zn", 0.821, 0.8247, 0.8291], ["Ti", 0.5012, 0.3035, 0.4238], ["O", 0.9478, 0.7526, 0.2844], ["N", 0.8419, 0.0781, 0.9651], ["Ti", 0.4472, 0.1964, 0.201], ["N", 0.3043, 0.9072, 0.2756], ["O", 0.8479, 0.3118, 0.0105]]}, "run_times": ["r²SCAN and HSE06 on the channel's crystal in our DFT code (4 atoms): 11 s on 16 vCPUs (Intel Xeon).", "melt, quench and vibrations of the glass with PET-MAD, 6 runs (112 atoms): 2,513 to 3,206 s each on 4 vCPUs (AMD EPYC).", "r²SCAN relaxation of the glass in our DFT code, 6 runs (112 atoms): 380 to 791 s each on 16 vCPUs (Intel Xeon).", "levels of the glass in our DFT code, once with HSE06 and twice with dielectric-dependent PBE0, 6 runs (112 atoms): 504 to 1,305 s each on 16 vCPUs (Intel Xeon).", "melt and quench of the insulator on the channel with PET-MAD, 10 runs (296 atoms): 675 to 3,005 s each on 16 vCPUs (AMD EPYC, Intel Xeon).", "r²SCAN relaxation of the stack in our DFT code, 10 runs (386 atoms): 637 to 1,239 s each on 16 vCPUs (Intel Xeon)."]}